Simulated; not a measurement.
{"formula": "ZnIn2SeS3", "space_group": "P1", "property": "Seebeck coefficient against doping and temperature", "of": {"carriers": "holes"}, "method": {"name": "Boltzmann equation at a constant relaxation time, on r²SCAN's bands with spin–orbit coupling and without rVV10", "program": "The DFT code and BoltzTraP2 26.3.1", "known_error": "In our only tests with gaps over 1 eV in r²SCAN, on three oxides and TiCoSb, whose gaps reach 2.2 eV, it fell short of all 14 measured coefficients, typically by a third."}, "notes": ["BoltzTraP2 interpolated the bands from 583 k-points that symmetry leaves distinct, and misses further points near the edges by about 1 meV.", "Each mass is that of one parabolic band with as many holes and the same conductivity or Seebeck coefficient.", "The values without an axis are for grains of all orientations side by side. In so low a symmetry the axes are the conductivity's principal ones, which are found anew at each doping and temperature.", "While one sign of carrier conducts, the coefficient depends on how the relaxation time changes with energy, and not on its length. The second set of values has scattering in proportion to the density of states, which in doped crystals missed measurements by more, nearly always falling short, and sometimes had the wrong sign.", "Doping only moves the Fermi level in the static crystal's bands, which is crude at 10²¹ per cm³. Phonon drag and polarons are left out, and whether the crystal can be so doped or so heated isn't calculated.", "The remaining notes are on the crystal's structure and ground state.", "The gap in r²SCAN+rVV10 is typically 20 to 30% too narrow, by our tests."], "structure": {"cell": {"a": 5.517, "b": 5.527, "c": 6.79, "alpha": 113.39, "beta": 113.33, "gamma": 90.5}, "sites": [["Zn", "1a", 0, 0, 0], ["In", "1a", 0.5049, 0.492, 0.9967], ["In", "1a", 0.7464, 0.2371, 0.4915], ["Se", "1a", 0.1351, 0.6498, 0.7246], ["S", "1a", 0.3532, 0.3751, 0.2514], ["S", "1a", 0.6205, 0.0905, 0.744], ["S", "1a", 0.9047, 0.8644, 0.2512]], "relaxed_in": "r²SCAN+rVV10", "starting_structure": "a calculated one from the Open Quantum Materials Database"}, "values": {"net_doping_per_cm3": [1e+18, 1e+19, 1e+20, 1e+21], "seebeck_coefficient_microvolt_per_K": {"300 K": [493, 301, 144, 67], "600 K": [636, 439, 256, 125], "900 K": [721, 523, 331, 167]}, "seebeck_coefficient_with_scattering_by_density_of_states_microvolt_per_K": {"300 K": [402, 211, 66, 17], "600 K": [524, 327, 148, 42], "900 K": [602, 405, 216, 74]}, "seebeck_coefficient_by_axis_microvolt_per_K": {"best conducting": {"300 K": [485, 292, 132, 56], "600 K": [614, 418, 234, 108], "900 K": [696, 498, 307, 148]}, "second": {"300 K": [516, 324, 166, 74], "600 K": [665, 468, 282, 136], "900 K": [744, 546, 352, 179]}, "third": {"300 K": [520, 329, 182, 89], "600 K": [695, 499, 313, 155], "900 K": [772, 574, 379, 197]}}, "conductivity_over_relaxation_time_1e18_per_ohm_m_s": {"300 K": [0.041, 0.4, 3.4, 25], "600 K": [0.031, 0.31, 2.9, 24], "900 K": [0.026, 0.26, 2.5, 22]}, "conductivity_over_relaxation_time_by_axis_1e18_per_ohm_m_s": {"best conducting": {"300 K": [0.09, 0.87, 7.1, 40], "600 K": [0.061, 0.6, 5.5, 38], "900 K": [0.045, 0.45, 4.3, 34]}, "second": {"300 K": [0.022, 0.22, 2.1, 21], "600 K": [0.021, 0.21, 2.1, 20], "900 K": [0.02, 0.2, 2.0, 19]}, "third": {"300 K": [0.011, 0.11, 1.0, 14], "600 K": [0.012, 0.12, 1.2, 14], "900 K": [0.013, 0.13, 1.3, 14]}}, "fermi_level_below_the_valence_band_top_eV": {"300 K": [-0.08, -0.02, 0.06, 0.22], "600 K": [-0.24, -0.12, 0.01, 0.19], "900 K": [-0.43, -0.25, -0.06, 0.16]}, "conductivity_mass_in_electron_masses": {"300 K": [0.69, 0.7, 0.82, 1.1], "600 K": [0.9, 0.91, 0.96, 1.2], "900 K": [1.1, 1.1, 1.1, 1.3]}, "seebeck_mass_in_electron_masses": {"300 K": [1.0, 1.0, 1.2, 2.3], "600 K": [1.5, 1.5, 1.7, 2.4], "900 K": [1.9, 1.9, 2.0, 2.4]}, "highest_power_factor_over_relaxation_time_1e10_W_per_m_K2_s": {"300 K": 11, "600 K": 38, "900 K": 62}, "doping_at_that_power_factor_per_cm3": {"300 K": 1e+21, "600 K": 1e+21, "900 K": 1e+21}, "seebeck_coefficient_at_that_power_factor_microvolt_per_K": {"300 K": 67, "600 K": 125, "900 K": 167}, "with_a_coefficient_of_at_least_100_microvolt_per_K": {"highest_power_factor_over_relaxation_time_1e10_W_per_m_K2_s": {"300 K": 8.5}, "doping_at_that_power_factor_per_cm3": {"300 K": 3e+20}, "seebeck_coefficient_at_that_power_factor_microvolt_per_K": {"300 K": 101}}, "gap_of_these_bands_eV": 1.83}, "ground_state": {"method": "r²SCAN+rVV10", "program": "dft", "energy_above_hull_meV_per_atom": 25, "magnetic_order": "none"}, "notes_on_the_results": {"notes": ["The bands have a gap of 1.83 eV, against a gap of 1.85 eV without spin–orbit coupling.", "Within 0.3 eV of their top, the valence bands have maxima at Γ (one valley), at Γ (one valley, 0.13 eV lower) and at Γ (one valley, 0.26 eV lower).", "The highest power factor is sought among the dopings of 10¹⁷ to 10²¹ per cm³ that give the coefficient the carriers' own sign, and leave the Fermi level within 0.5 eV of the gap. At 300, 600 and 900 K it is still rising at one of those limits. At 300 K its coefficient is under 100 μV/K in size, so the carriers' own conduction of heat would leave a poor thermoelectric."]}, "run_times": {"this_property": ["r²SCAN single point (7 atoms, 4×4×4 k-mesh): 14 s on 4 vCPUs (AMD EPYC).", "r²SCAN single point (7 atoms, 294 k-points): 11 s on 16 vCPUs (AMD EPYC).", "r²SCAN single point with band energies (7 atoms, 4×4×4 k-mesh, bands at 202 k-points): 12 s on 16 vCPUs (AMD EPYC).", "r²SCAN single point with band energies (7 atoms, 4×4×4 k-mesh, bands at 7 k-points): 14 s on 4 vCPUs (AMD EPYC).", "r²SCAN+SOC single point with band energies, 3 runs (7 atoms, 4×4×4 k-mesh): from 29 s (bands at 148 k-points) to 39 s (bands at 181 k-points) on 16 vCPUs (AMD EPYC), summing to 1.8 min.", "BoltzTraP2, band interpolation and Boltzmann transport (7 atoms, 12 bands, 583 irreducible k-points): 12 s on 4 vCPUs (AMD EPYC).", "BoltzTraP2, band interpolation and search for valleys (7 atoms, 12 bands, 583 irreducible k-points): 10 s on 4 vCPUs (AMD EPYC).", "Together these used 38 vCPU-minutes."]}}